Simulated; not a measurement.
{"formula": "Sr6Ga2N", "space_group": "Fm-3m", "property": "relaxed structure and formation energy", "method": {"name": "r²SCAN", "program": "dft", "known_error": "On alloys and other crystals with few anions or none in our tests, it missed measured formation enthalpies by 0.05 eV per atom and volumes by 1.5% on average. Its competing phases and elements may have used any of our builds. Put on one zero, their energies agreed within 0.13 meV per atom in nine of ten, but about one magnetic run in fifty ended in another state."}, "notes": ["A learned potential took the relaxation's first steps, and DFT finished it. No distortion of lower symmetry was looked for, except any that an order of spins or orbitals brings, so the crystal may be unstable against one.", "The hull is built from a list of measured and predicted phases of these elements, in the same method. Most of those were relaxed by a learned potential and then loosely by DFT, which in a few left the potential's cell as it was.", "The states at the Fermi level are averaged over about 0.1 eV.", "The formation energy is relative to fcc Sr (ferromagnetic in r²SCAN, unlike the real metal; the moments lower that metal by about 8 meV per Sr atom), α-Ga and N₂ molecules.", "r²SCAN can give a metal moments that are too large, or that the real one lacks, and can choose the wrong order."], "structure": {"cell": {"a": 10.565}, "sites": [["Sr", "24e", 0.2392, 0, 0], ["Ga", "8c", 0.25, 0.25, 0.25], ["N", "4a", 0, 0, 0]], "relaxed_in": "r²SCAN", "before_relaxation": {"source": "a guess, made by putting other elements into a known structure and scaling its cell", "space_group": "Fm-3m", "cell": {"a": 10.603}, "sites": [["Sr", "24e", 0.2378, 0, 0], ["Ga", "8c", 0.25, 0.25, 0.25], ["N", "4a", 0, 0, 0]]}}, "values": {"formation_energy_eV_per_atom": -0.399, "energy_above_hull_meV_per_atom": 58, "cohesive_energy_eV_per_atom": 2.76, "band_gap_eV": 0.0, "states_at_fermi_level_per_eV_per_atom": 0.56, "unenhanced_sommerfeld_coefficient_mJ_per_K2_per_mol_of_atoms": 1.31, "density_g_per_cm3": 3.83, "volume_Å3_per_atom": 32.76, "magnetic_order": "ferromagnetic", "kind_of_order_is_decided_in_this_method": true, "net_moment_μB_per_formula_unit": 2.53, "dimensions_of_bonding": 3, "is_polar": false, "nearest_neighbours_Å": {"Sr–N": 2.53, "Sr–Ga": 3.74}, "neighbours": {"Sr": "1 N at 2.53 Å, 4 Sr at 3.57 Å and 4 Ga at 3.74 Å", "Ga": "12 Sr at 3.74 Å [cuboctahedron]", "N": "6 Sr at 2.53 Å [NSr₆ octahedron]"}, "lowest_mixture_of_other_formulas": [{"formula": "Sr8Ga7", "space_group": "P2_13", "share_of_atoms": 0.476, "formation_energy_eV_per_atom": -0.481, "structure_is_from": "the Materials Project"}, {"formula": "Sr2N", "space_group": "R-3m", "share_of_atoms": 0.333, "formation_energy_eV_per_atom": -0.683, "structure_is_from": "the Materials Project"}, {"formula": "Sr", "share_of_atoms": 0.191}], "energy_above_that_mixture_meV_per_atom": 58}, "notes_on_the_results": {"notes": ["Another structure of this formula, one from Alexandria in space group P2_1/c, lies 43 meV per atom below the crystal. That structure has a formation energy of −0.442 eV per atom and 34.3 Å³ per atom, and is listed with 18 atoms in its primitive cell. On its own mesh of k-points, that structure's gap is zero in r²SCAN (a full calculation may find another magnetic order)."]}, "run_times": {"relaxation_and_ground_state": ["The learned potential PET-MAD, first guess at the structure, which DFT may not use (9 atoms): 9 s on 4 vCPUs (Intel Xeon).", "r²SCAN single point, 4 runs (9 atoms): from 5 s (5×5×5 k-mesh, light settings) to 12 s (3×3×3 k-mesh, spin-polarised) on 4 vCPUs (Intel Xeon), summing to 34 s.", "r²SCAN single point, 4 runs (spin-polarised, light settings): from 11 s to 14 s (both of those: 18 atoms, 64 k-points) on 16 vCPUs, summing to 48 s.", "r²SCAN relaxation, 6 runs (spin-polarised): from 10 s (9 atoms, 7×7×7 k-mesh, 2 steps) to 56 s (18 atoms, 64 k-points, 6 steps) on 16 vCPUs, summing to 2.5 min.", "r²SCAN single point (9 atoms, 5×5×5 k-mesh, spin-polarised, light settings): 88 s on 4 vCPUs (Intel Xeon).", "r²SCAN single point with band energies (9 atoms, 8×8×8 k-mesh, bands at 47 k-points, spin-polarised): 18 s on 16 vCPUs (Intel Xeon).", "Together these used 66 vCPU-minutes."]}}